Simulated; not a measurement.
{"formula": "KCoPO4·H2O", "space_group": "Pc", "property": "refractive index and optical absorption", "method": {"name": "r²SCAN+U by independent particles, moved to HSE06's gap, without excitons, local fields, phonons or spin–orbit coupling", "program": "dft", "known_error": "We have no test on magnets, and in our tests on 54 other crystals with direct gaps over 1.2 eV, it missed the refractive index measured below the gap by 3% on average."}, "notes": ["In a magnet one shift for all transitions is crude, and those within an ion's own shell, which colour many such crystals, are missing.", "The onsets share the error of HSE06's gap. In our tests on 44 magnetic insulators of 3d metals, HSE06 missed the measured gap, mostly an edge of absorption, by 0.7 eV on average, and was usually too wide.", "The remaining notes are on the crystal's structure and ground state.", "In our tests on oxides, the gap in r²SCAN with a U missed measured ones by 0.5 eV on average, and was about as often too wide as too narrow.", "r²SCAN+U can choose the wrong magnetic order, or give one to a crystal that really has none."], "caution": "The crystal's structure or ground state is in some doubt; see the notes after the results.", "values": {"refractive_index_at_long_wavelengths": 1.62, "electronic_permittivity": 2.62, "refractive_index_at_589_nm": 1.63, "refractive_index_at_589_nm_by_polarisation": {"along b": 1.62, "at 49° from a": 1.63, "at 10° from c": 1.65}, "birefringence_at_long_wavelengths": 0.023, "birefringence_at_589_nm": 0.024, "abbe_number": 66, "onset_of_direct_absorption_at_1_per_μm_eV": 4.98, "onset_above_band_gap_eV": 0.13, "onset_of_direct_absorption_at_10_per_μm_eV": 6.98, "direct_absorption_at_589_nm_per_μm": 0, "efficiency_of_an_ideal_solar_cell_0.5_μm_thick_by_direct_absorption_percent": 0.0}, "structure": {"cell": {"a": 4.786, "b": 8.251, "c": 7.184, "beta": 128.95}, "sites": [["K", "2a", 0, 0.0443, 0], ["Co", "2a", 0.1202, 0.4853, 0.9952], ["H", "2a", 0.476, 0.3097, 0.8903], ["H", "2a", 0.6522, 0.2933, 0.1632], ["P", "2a", 0.5607, 0.2859, 0.5001], ["O", "2a", 0.215, 0.377, 0.2862], ["O", "2a", 0.4248, 0.2868, 1], ["O", "2a", 0.4915, 0.1062, 0.4958], ["O", "2a", 0.6452, 0.3695, 0.7266], ["O", "2a", 0.8676, 0.3127, 0.4892]], "relaxed_in": "r²SCAN+U (U = 2.3 eV on Co)", "starting_structure": "a calculated one from the Materials Project"}, "ground_state": {"method": "r²SCAN+U", "program": "dft", "energy_above_hull_meV_per_atom": 1, "magnetic_order": "antiferromagnetic"}, "notes_on_the_results": {"notes": ["Every transition is moved up by 1.26 eV, which makes the least direct gap 4.85 eV, as in HSE06. That is also its band gap.", "The transition across r²SCAN+U's least direct gap is weak: its Kane energy 2|p|²/m is 0.01 eV, as a mean over polarisations. That is summed over the 2 transitions within about 0.03 eV of the lowest. The first transition at that point whose mean Kane energy is 1 eV or more lies 2.67 eV higher.", "Some polarisation reaches 1 per μm at 4.86 eV, and each has done so by 5.47 eV. But they don't all reach it at once until 5.94 eV.", "Up to 12 eV, the mean ε₂, smoothed, has a peak of 0.86 at 7.3 eV.", "The remaining notes are on the crystal's structure and ground state.", "The crystal's relaxation began in space group Pm with 20 atoms in the primitive cell, and didn't keep that symmetry."]}, "run_times": {"this_property": ["HSE06 single point with band energies (40 atoms, 12 k-points, bands at 4 k-points, spin-polarised): 3.8 min on 16 vCPUs (AMD EPYC).", "r²SCAN+U single point with independent-particle optics, 2 runs (40 atoms, 96 k-points, spin-polarised): 6.3 min (1 k-point for the optics, 83 empty bands) and 36 min (123 empty bands) on 16 vCPUs (AMD EPYC).", "Together these used 12 vCPU-hours."]}}